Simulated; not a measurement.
{"formula": "PbPt(SO4)2", "space_group": "C2/m", "property": "effective masses", "method": {"name": "r²SCAN without spin–orbit coupling or phonons, as the bare bands' conductivity masses, averaged over each edge's carriers at 300 K", "program": "The DFT code and BoltzTraP2 26.3.1"}, "notes": ["A carrier's mass is the harmonic mean over directions.", "The distance to the next band is the least at one k-point, among the states within 0.1 eV of the edge.", "Spin–orbit coupling on its heavy atoms can change the masses markedly.", "Values are capped at 50 mₑ. A heavier mass is only rough, and the interpolation's noise can make it far too light.", "Coordinates of k are in the reciprocal axes of the conventional cell.", "The remaining notes are on the crystal's structure and ground state.", "In our tests on compounds of Rh, Ir, Pd, Pt or Au with oxygen or a halogen, the gap in r²SCAN was typically 30 to 50% narrower than HSE06's, which may itself be too wide."], "caution": "Some of these results are doubtful; see the notes after them.", "values": {"electron_mass_mₑ": 2.0, "electron_masses_by_direction_mₑ": {"along b": 0.78, "along c": 5.0, "normal to the bc plane": "over 50"}, "electron_density_of_states_mass_mₑ": 6.3, "effective_density_of_conduction_states_at_300_K_per_cm3": 4e+20, "conduction_bottom_at": "near k = (0.03, 0.5, −0.5)", "distance_to_the_next_conduction_band_eV": 1.49, "hole_mass_mₑ": 3.7, "hole_masses_by_direction_mₑ": {"along b": 1.5, "along c": 6.2, "normal to the bc plane": "over 50"}, "hole_density_of_states_mass_mₑ": 8.2, "effective_density_of_valence_states_at_300_K_per_cm3": 5.9e+20, "valence_top_at": "zone-boundary point k = (0.5, 0.5, 0)", "distance_to_the_next_valence_band_eV": 0.23}, "structure": {"cell": {"a": 10.077, "b": 5.025, "c": 7.886, "beta": 118.26}, "sites": [["Pb", "2a", 0, 0, 0], ["Pt", "2c", 0, 0, 0.5], ["S", "4i", 0.3995, 0, 0.2196], ["O", "4i", 0.2762, 0, 0.265], ["O", "4i", 0.3573, 0, 0.0147], ["O", "8j", -0.0005, 0.2583, 0.6954]], "relaxed_in": "r²SCAN", "starting_structure": "a calculated one from the Alexandria database"}, "ground_state": {"method": "r²SCAN", "program": "dft", "energy_above_hull_meV_per_atom": 28, "magnetic_order": "none"}, "notes_on_the_results": {"notes": ["Electrons, whose edge lies at a point near k = (0.03, 0.5, −0.5): 0.78 mₑ along b, 5.01 along c and 310 normal to the bc plane, with a harmonic mean of 2.02. Their density-of-states mass, with all bands and valleys, is 6.30 mₑ. At the edge's own wavevector, the next band lies 2.04 eV higher. Among the states within 0.1 eV of the edge, that vertical distance falls to about 1.49 eV.", "Holes, whose edge lies at the zone-boundary point k = (0.5, 0.5, 0): 1.53 mₑ along b, 6.20 along c and 270 normal to the bc plane, with a harmonic mean of 3.66. Their density-of-states mass, with all bands and valleys, is 8.17 mₑ. At the edge's own wavevector, the next band lies 0.32 eV lower. Among the states within 0.1 eV of the edge, that vertical distance falls to about 0.23 eV."], "on_the_method": {"known_error": "We have no test on bands as narrow as its holes', whose masses depend strongly on the functional, and whose real carriers often hop as small polarons."}}, "run_times": {"this_property": ["r²SCAN single point with band energies, 2 runs (12 atoms, 60 k-points): 18 s (bands at 1 k-point) and 28 s (bands at 85 k-points) on 4 vCPUs (Intel Xeon).", "r²SCAN single point with band energies, 4 runs (12 atoms, 60 k-points): from 10 s (bands at 259 k-points) to 26 s (bands at 320 k-points) on 16 vCPUs (Intel Xeon), summing to 66 s.", "BoltzTraP2, band interpolation and Boltzmann transport (12 atoms, 4 bands, 582 irreducible k-points): 6 s on 4 vCPUs (AMD EPYC).", "Together these used 21 vCPU-minutes."]}}